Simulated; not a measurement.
{"material": "Pd2B", "space_group": "Pnnm (58)", "method": "Plane-wave PAW DFT in our DFT code, on a perfect, fully ordered crystal, which may really be disordered, or stable only at another pressure or temperature. The main method, r²SCAN, relaxed it at 0 K within its space group, and searched its primitive cell for a lower electronic or magnetic state. Its Fermi surface is in r²SCAN, PBEsol, LAK (the meta-GGA of Lebeda, Aschebrock and Kümmel), HSE06 and r²SCAN with spin–orbit coupling, all from that structure and any moments, with no further search. Spin–orbit coupling is left out unless it's named. The interpolated bands were cut into sheets at a row of energies, for a thermal mean at 295 K, and Chambers's formula was summed over the electrons' semiclassical orbits on them, without magnetic breakdown. Except in any section on phonons, the scattering isn't calculated. Every state is assumed to have either the same mean free path λ or the same relaxation time, whose size then cancels from the weak-field Hall coefficient.", "definitions": "The Hall tensor R is that of E = (R B) × J, and is negative for electrons. Its mean is a third of its trace. The Hall density is 1/|eR|, from that mean, and counts the carriers only for a single round pocket. ρλ is the resistivity times an equal path, and its mean is that of the mean conductivity. The Hall mobility is the size of the mean R over the mean resistivity, so in an anisotropic metal it mixes directions. It's left out where the anisotropy is extreme, or puts it above the mobility for every choice of axes. The ballistic conductance is per area of the named plane. x lies along a, y in the plane of a and b, and z at right angles to both.", "tests": "Our tests, as shares of a Hall tensor's largest component (or of 0.5e-10 m³/C, if that is more), for assumed scattering: in the main method, finer meshes and sheets moved about 4,000 metals' tensors at 0 K by a median 0.3%, about one in 100 by over 10%, and the worst by 56%. Our own sum over the triangles stands in for the orbits where the usual sheets failed, where ρλ differs over tenfold between directions, or where the tensors at 0 and 295 K lie very far apart. In PBEsol, VASP with BoltzTraP2 repeated 131 cells of up to 8 atoms within a median 2.5% for equal paths and 5% for equal times, though a tenth were over about 20% off, and the worst 73%. The finer settings moved the mean transverse magnetoresistance at 100 T nm by a median 0.3% of itself and up to 20%, where it's over 0.001%. HSE06's k-mesh is twice as coarse as the others', and neither it nor the phonons' meshes were tested.", "lab_check": "Our Hall coefficients missed their lab check, which was fixed beforehand for equal paths. In 15 nonmagnetic compounds at room temperature, two of them silicides and none an aluminide, the main method's differed from the measured ones by a median 59%, with one sign wrong, and 5 of 14 elements' signs were wrong too. For equal times the compounds' differed by 57%, with no sign wrong. With the phonons' own scattering they differed by 39%, with no sign wrong, in the 14 that gave a value. Most of the measurements are of films or were read off figures, and three doubtful ones were left out. Other studies of three of our worst misses, which we looked for only afterwards, differ from those used by up to tenfold and lie nearer to ours, so these figures may overstate our errors up to twofold.", "series": ["The B–Pd system: Hall coefficients"], "doubts": ["Some of these results are doubtful; see the notes after them."], "with_the_phonons'_scattering": {"method": "The linearised Boltzmann equation was solved at 295 K, at each functional's own 0 K lattice and without spin–orbit coupling, with harmonic phonons and their couplings from density-functional perturbation theory. It leaves out thermal expansion, anharmonicity, defects and all other scattering. The mean free path is ρλ over the resistivity, averaged over three axes.", "by_method": {"r²SCAN": {"Hall_coefficient_1e-10_m3_C": {"field along a": 1.49, "field along b": -0.556, "field along c": 0.875, "mean": 0.603}, "resistivity_uohm_cm": {"along a": 10.3, "along b": 7.64, "along c": 22.8, "mean": 11.0}, "mean_free_path_nm": 10.8, "Hall_mobility_cm2_V_s": 5.5, "cell_lengths_A": [4.709, 5.136, 3.147]}}, "the_resistivity's_lab_check": "This method missed its lab check. At room temperature the main method differed from the measured phonon-limited resistivities of 10 compounds by a factor of 1.6 on average (7 too low). Studies of one compound can differ by 70%. It differed from 16 less certain values, most of which include defects' resistance, by a factor of 1.9 on average (15 too low)."}, "Hall_coefficient_at_295_K_for_assumed_scattering_1e-10_m3_C": {"r²SCAN": {"equal_mean_free_paths": {"field along a": 2.24, "field along b": -0.939, "field along c": 1.01, "mean": 0.769}, "equal_relaxation_times": {"field along a": 1.8, "field along b": -0.197, "field along c": 1.11, "mean": 0.906}}, "PBEsol": {"equal_mean_free_paths": {"field along a": 2.13, "field along b": -0.993, "field along c": 1.09, "mean": 0.744}, "equal_relaxation_times": {"field along a": 1.76, "field along b": -0.2, "field along c": 1.17, "mean": 0.911}}, "LAK": {"equal_mean_free_paths": {"field along a": 2.31, "field along b": -0.716, "field along c": 0.91, "mean": 0.833}, "equal_relaxation_times": {"field along a": 1.84, "field along b": -0.212, "field along c": 1.08, "mean": 0.904}}, "HSE06": {"equal_mean_free_paths": {"field along a": 2.34, "field along b": -0.13, "field along c": 0.808, "mean": 1.0}, "equal_relaxation_times": {"field along a": 1.78, "field along b": -0.049, "field along c": 1.04, "mean": 0.924}}, "r²SCAN with spin–orbit coupling": {"equal_mean_free_paths": {"field along a": 2.25, "field along b": -0.489, "field along c": 0.966, "mean": 0.908}, "equal_relaxation_times": {"field along a": 1.79, "field along b": -0.143, "field along c": 1.12, "mean": 0.922}}}, "its_mean_for_equal_paths": {"sign": "All 5 methods with a value have it positive, though they share that assumption.", "range_across_methods_1e-10_m3_C": 0.256, "as_percent_of_their_mean_size": 30.0}, "from_that_mean": {"r²SCAN": {"sign": "as of holes", "Hall_density_1e22_per_cm3": 8.12, "Hall_density_per_atom": 1.03, "Hall_mobility_for_each_nm_of_path_cm2_V_s": 0.644}, "PBEsol": {"sign": "as of holes", "Hall_density_1e22_per_cm3": 8.39, "Hall_density_per_atom": 1.06, "Hall_mobility_for_each_nm_of_path_cm2_V_s": 0.628}, "LAK": {"sign": "as of holes", "Hall_density_1e22_per_cm3": 7.49, "Hall_density_per_atom": 0.951, "Hall_mobility_for_each_nm_of_path_cm2_V_s": 0.688}, "HSE06": {"sign": "as of holes", "Hall_density_1e22_per_cm3": 6.21, "Hall_density_per_atom": 0.788, "Hall_mobility_for_each_nm_of_path_cm2_V_s": 0.82}, "r²SCAN with spin–orbit coupling": {"sign": "as of holes", "Hall_density_1e22_per_cm3": 6.87, "Hall_density_per_atom": 0.872, "Hall_mobility_for_each_nm_of_path_cm2_V_s": 0.753}}, "by_band_in_r²SCAN_for_equal_paths": {"about": "The bands near the Fermi level, upwards in energy, but for those with next to no part. Two that a screw axis sticks together on a face of the zone count as one.", "bands": [{"percent_of_the_conductivity": 100.0, "part_of_the_mean_Hall_coefficient_1e-10_m3_C": 0.769}]}, "magnetoresistance": {"about": "The rise of the resistivity in a field, in % and to no finer than 0.001, for equal paths. It depends only on the field times the path. A mean is over fields and currents along x, y and z. These values have no lab check.", "transverse_mean": {"r²SCAN": {"100 T nm": 0.42, "1000 T nm": 15.0}, "PBEsol": {"100 T nm": 0.43, "1000 T nm": 15.0}, "LAK": {"100 T nm": 0.39, "1000 T nm": 15.0}, "HSE06": {"100 T nm": 0.34, "1000 T nm": 14.0}, "r²SCAN with spin–orbit coupling": {"100 T nm": 0.68, "1000 T nm": 20.0}}, "longitudinal_mean": {"r²SCAN": {"100 T nm": 0.15, "1000 T nm": 6.6}, "PBEsol": {"100 T nm": 0.14, "1000 T nm": 6.3}, "LAK": {"100 T nm": 0.14, "1000 T nm": 6.5}, "HSE06": {"100 T nm": 0.12, "1000 T nm": 5.7}, "r²SCAN with spin–orbit coupling": {"100 T nm": 0.15, "1000 T nm": 5.6}}, "in_r²SCAN_at_100_T_nm": {"field along x": {"current along x": 0.15, "current along y": 0.39, "current along z": 0.99}, "field along y": {"current along x": 0.14, "current along y": 0.036, "current along z": 0.55}, "field along z": {"current along x": 0.21, "current along y": 0.27, "current along z": 0.25}}}, "Fermi_surface": {"r²SCAN": {"rho_lambda_1e-16_ohm_m2": {"along a": 12.9, "along b": 7.73, "along c": 22.5, "mean": 11.9}, "mean_speed_1e5_m_s": 8.29, "ballistic_conductance_1e15_S_m2": {"(001)": 0.43, "(100)": 0.588, "(010)": 0.86, "(110)": 0.697, "(101)": 0.519, "(011)": 0.547, "(111)": 0.557}}, "PBEsol": {"rho_lambda_1e-16_ohm_m2": {"along a": 12.9, "along b": 7.62, "along c": 22.6, "mean": 11.9}, "mean_speed_1e5_m_s": 7.78, "ballistic_conductance_1e15_S_m2": {"(001)": 0.431, "(100)": 0.589, "(010)": 0.868, "(110)": 0.704, "(101)": 0.52, "(011)": 0.551, "(111)": 0.561}}, "LAK": {"rho_lambda_1e-16_ohm_m2": {"along a": 13.1, "along b": 7.77, "along c": 23.3, "mean": 12.1}, "mean_speed_1e5_m_s": 8.47, "ballistic_conductance_1e15_S_m2": {"(001)": 0.42, "(100)": 0.579, "(010)": 0.853, "(110)": 0.689, "(101)": 0.508, "(011)": 0.538, "(111)": 0.547}}, "HSE06": {"rho_lambda_1e-16_ohm_m2": {"along a": 13.3, "along b": 7.8, "along c": 24.0, "mean": 12.3}, "mean_speed_1e5_m_s": 9.92, "ballistic_conductance_1e15_S_m2": {"(001)": 0.411, "(100)": 0.568, "(010)": 0.847, "(110)": 0.684, "(101)": 0.5, "(011)": 0.529, "(111)": 0.539}}, "r²SCAN with spin–orbit coupling": {"rho_lambda_1e-16_ohm_m2": {"along a": 13.1, "along b": 7.82, "along c": 22.4, "mean": 12.1}, "mean_speed_1e5_m_s": 8.21, "ballistic_conductance_1e15_S_m2": {"(001)": 0.428, "(100)": 0.576, "(010)": 0.849, "(110)": 0.69, "(101)": 0.516, "(011)": 0.543, "(111)": 0.553}}}, "at_0_K": {"Hall_coefficient_1e-10_m3_C": {"r²SCAN": {"equal_mean_free_paths": {"field along a": 2.13, "field along b": -0.98, "field along c": 0.935, "mean": 0.694}, "equal_relaxation_times": {"field along a": 1.82, "field along b": -0.193, "field along c": 1.11, "mean": 0.911}}}, "largest_change_of_a_component_with_finer_meshes_and_sheets_in_r²SCAN": {"equal_mean_free_paths": {"1e-10_m3_C": 0.003, "percent_of_the_largest_component": 0.1}, "equal_relaxation_times": {"1e-10_m3_C": 0.002, "percent_of_the_largest_component": 0.1}}}, "copper_calculated_likewise": {"Hall_coefficient_at_295_K_1e-10_m3_C": {"with_the_phonons'_scattering": {"r²SCAN": -0.399, "PBEsol": -0.389, "RPBE": -0.477}, "equal_mean_free_paths": {"r²SCAN": -0.357, "PBEsol": -0.358, "LAK": -0.35, "HSE06": -0.375}, "equal_relaxation_times": {"r²SCAN": -0.452, "PBEsol": -0.453, "LAK": -0.444, "HSE06": -0.472}}, "transverse_magnetoresistance_at_100_T_nm_percent": {"r²SCAN": 0.027, "PBEsol": 0.027, "LAK": 0.027, "HSE06": 0.028}}, "structure_in_r²SCAN": {"conventional_cell": {"lengths_A": [4.7089, 5.1364, 3.1474], "angles_deg": [90.0, 90.0, 90.0]}, "primitive_vectors_A": [[4.7089, 0.0, 0.0], [0.0, 5.1364, 0.0], [0.0, 0.0, 3.1474]], "fractional_sites": [["Pd", 0.2552, 0.3437, 0.0], ["Pd", 0.7448, 0.6563, 0.0], ["Pd", 0.2448, 0.8437, 0.5], ["Pd", 0.7552, 0.1563, 0.5], ["B", 0.0, 0.0, 0.0], ["B", 0.5, 0.5, 0.5]]}, "notes_on_the_results": {"doubts": ["In HSE06 the program warned of a possible lower state, with a gap or unpaired spins, though true metals can get that warning too. None was searched for.", "In r²SCAN its ρλ differs 2.9-fold between directions, so a polycrystal's Hall coefficient can lie far from this mean."]}, "run_times": ["r²SCAN relaxation of the crystal, with a search for lower electronic states, in our DFT code (6 atoms): 80 s on 32 vCPUs (Intel Xeon).", "r²SCAN Fermi sheets at 295 K, with their orbits in a magnetic field, in our DFT code (6 atoms): 48 s on 16 vCPUs (AMD EPYC).", "r²SCAN Fermi sheets at 0 K, with their orbits in a magnetic field, in our DFT code, 2 runs (6 atoms): 22 to 100 s each on 16 vCPUs (Intel Xeon).", "PBEsol Fermi sheets at 295 K, with their orbits in a magnetic field, in our DFT code (6 atoms): 62 s on 16 vCPUs (Intel Xeon).", "LAK Fermi sheets at 295 K, with their orbits in a magnetic field, in our DFT code (6 atoms): 42 s on 16 vCPUs (AMD EPYC).", "HSE06 Fermi sheets at 295 K, with their orbits in a magnetic field, in our DFT code (6 atoms): 68 s on 16 vCPUs (Intel Xeon).", "r²SCAN with spin–orbit coupling Fermi sheets at 295 K, with their orbits in a magnetic field, in our DFT code (6 atoms): 70 s on 16 vCPUs (AMD EPYC).", "r²SCAN phonons and their Hall coefficient, in our DFT code (6 atoms): 3,566 s on 32 vCPUs (Intel Xeon)."]}